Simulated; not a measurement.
{"formula": "Ag2MnGeS4", "space_group": "I-4", "property": "lattice thermal conductivity", "of": {"temperature_K": 300}, "method": {"name": "the phonons' Boltzmann equation with three-phonon, four-phonon and isotope scattering but none by spins, and wave-like tunnelling between branches, on forces from r²SCAN", "program": "The DFT code, phono3py 4.13 and FourPhonon 1.3, with our own scripts for the force constants", "known_error": "In our test of r²SCAN near 300 K on 7 crystals with such strongly damped phonons, it was typically a factor of 1.4 from the measured value, and mostly too low. None of those was a metal or a magnet, or held hydrogen."}, "notes": ["The crystal is taken as perfectly ordered, and any mixing of its elements on one kind of site, as in a solid solution, would usually lower the conductivity, and greatly if their masses differ widely.", "The conductivity is a mean over directions, for the perfect lattice as it is at 0 K, whether or not that survives to this temperature.", "The force constants were fitted to the forces in 86 randomly displaced supercells, with Born charges found by perturbation theory with PBEsol+U, on the crystal as relaxed in that, with a U of 3.9 eV on Mn.", "The forces are those of the antiferromagnetic state that was calculated, at 0 K. Heat that the spins carry is left out, and so is their scattering of phonons. That scattering would lower the lattice's part, above all where the spins are disordered. In our test at 300 K, MnF₂, MnO and MnTe, and NiO and Fe₂O₃ with a U, came out at 0.7 to 1.4 times their measured conductivities, but Cr₂O₃ at 3.4 times.", "The strongest bonds set the cubic forces' share, which says little of a loosely held atom.", "The carriers' medians are weighted by the heat that each mode carries, and that of the free path needn't be the product of the other two. These medians follow whichever modes still carry the heat, so more scattering can raise them.", "Branches are counted from the lowest at each wavevector.", "The phonons' mesh has 1,210 wavevectors, and a listed mode's share of the heat is that of all its equivalent wavevectors together. The modes nearest Γ also stand for the longer waves that the mesh misses, so their shares, and those of the lowest frequencies, depend on the mesh. The four-phonon rates are sampled at random, so the lifetime and share of a mode that is scattered mostly that way can be far off.", "Tunnelling between branches is in the conductivity, and is left out of the shares of the heat and of the medians.", "An element's sites are numbered in the order in which the structure lists them.", "The heat capacity and the diffusivity too are the vibrations' alone.", "Wavevectors q are in the reciprocal axes of the conventional cell.", "The remaining notes are on the crystal's structure and ground state.", "r²SCAN can choose the wrong magnetic order, or give one to a crystal that really has none."], "caution": "Some of these results are doubtful; see the notes after them.", "structure": {"cell": {"a": 5.735, "c": 10.742}, "sites": [["Ag", "2a", 0, 0, 0], ["Ag", "2c", 0, 0.5, 0.25], ["Mn", "2b", 0, 0, 0.5], ["Ge", "2d", 0, 0.5, 0.75], ["S", "8g", 0.2147, 0.2654, 0.6301]], "relaxed_in": "r²SCAN", "starting_structure": "a calculated one, made by putting other elements into a structure from the Materials Project or the Crystallography Open Database and relaxing it with the learned potential PET-OMat"}, "values": {"conductivity_W_per_m_K": 0.67, "conductivity_by_axis_W_per_m_K": {"a": 0.71, "b": 0.71, "c": 0.6}, "isotopically_pure_conductivity_W_per_m_K": 0.67, "conductivity_in_100_nm_grains_W_per_m_K": 0.58, "conductivity_by_axis_within_one_100_nm_grain_W_per_m_K": {"a": 0.61, "b": 0.61, "c": 0.52}, "frequency_below_which_heat_is_carried_in_100_nm_grains_cm-1": {"50%": 37, "90%": 138}, "percent_of_heat_by_the_lowest_three_branches_in_100_nm_grains": 51, "lattice_thermal_diffusivity_mm2_per_s": 0.39, "isochoric_heat_capacity_MJ_per_m3_K": 1.72, "heat_carriers": {"median_free_path_nm": 8.8, "median_speed_km_per_s": 1.4, "median_lifetime_ps": 4.9, "percent_of_heat_capacity_that_carries_half_the_heat": 0.79}, "frequency_below_which_heat_is_carried_cm-1": {"50%": 33, "90%": 116}, "percent_of_heat_by_frequency_cm-1": {"0 to 25": 41, "25 to 50": 34, "50 to 75": 7, "75 to 100": 3, "100 to 125": 6, "125 to 150": 2, "150 to 175": 1, "175 to 200": 0, "200 to 225": 1, "over 225": 5}, "percent_of_heat_by_branch": {"1": 26, "2": 24, "3": 7, "4": 6, "5": 14, "6": 3, "7 to 24": 19}, "modes_that_carry_the_most_heat": [{"branch": 2, "at": "q = (1/11, 0, 0)", "equivalent_wavevectors": 4, "frequency_cm-1": 12, "speed_km_per_s": 2.2, "lifetime_ps": 55, "percent_of_heat": 6.5}, {"branch": 1, "at": "q = (1/11, 0, 1/5)", "equivalent_wavevectors": 8, "frequency_cm-1": 12, "speed_km_per_s": 1.4, "lifetime_ps": 61, "percent_of_heat": 6.2}, {"branch": 1, "at": "q = (1/11, 0, 0)", "equivalent_wavevectors": 4, "frequency_cm-1": 10, "speed_km_per_s": 1.9, "lifetime_ps": 30, "percent_of_heat": 2.9}, {"branch": 2, "at": "q = (1/11, 0, 1/5)", "equivalent_wavevectors": 8, "frequency_cm-1": 19, "speed_km_per_s": 2.1, "lifetime_ps": 13, "percent_of_heat": 2.7}, {"branch": 1, "at": "q = (1/11, 1/11, 1/5)", "equivalent_wavevectors": 8, "frequency_cm-1": 16, "speed_km_per_s": 1.6, "lifetime_ps": 22, "percent_of_heat": 2.4}, {"branch": 5, "at": "q = (1/11, 1/11, 1/5)", "equivalent_wavevectors": 8, "frequency_cm-1": 42, "speed_km_per_s": 3.0, "lifetime_ps": 5.8, "percent_of_heat": 2.3}, {"branch": 5, "at": "q = (1/11, 1/11, 0)", "equivalent_wavevectors": 4, "frequency_cm-1": 34, "speed_km_per_s": 3.4, "lifetime_ps": 8.5, "percent_of_heat": 2.2}, {"branch": 2, "at": "q = (1/11, 1/11, 1/5)", "equivalent_wavevectors": 8, "frequency_cm-1": 16, "speed_km_per_s": 1.6, "lifetime_ps": 16, "percent_of_heat": 1.8}], "heat_capacity_weighted_anharmonic_linewidth_percent_of_frequency": 5.2, "cubic_forces_at_classical_thermal_displacements_percent_of_harmonic": 23, "four_phonon_percent_of_heat_carrying_phonons_scattering": 31, "tunnelling_percent_of_conductivity": 21}, "ground_state": {"method": "r²SCAN", "program": "dft", "energy_above_hull_meV_per_atom": 0, "magnetic_order": "antiferromagnetic"}, "notes_on_the_results": {"notes": ["The conductivity would be 56% higher without four-phonon scattering, and 1% lower in the relaxation-time approximation.", "Our own correction for the longest sound waves, which phono3py's mesh samples poorly, gives 10% of the conductivity.", "The grains' walls are taken to scatter every phonon. The conductivity in grains includes 0.14 W/(m K) of tunnelling, which was calculated again with the walls' scattering added to the modes' widths. The values by axis within one grain include tunnelling.", "Tunnelling isn't calculated again for the mean values without four-phonon scattering and with one isotope of each element, but is held at 0.14 W/(m K).", "By the fitted force constants, the lowest optical mode at Γ is 29 cm⁻¹, moving the atoms mostly perpendicular to c, with 79% of its kinetic energy on Ag (44% on Ag2 and 36% on Ag1) and 15% on S; and the lowest mode of the waves that double the cell, at q = (1/2, 0, 1/2), is 31 cm⁻¹, with 74% of its kinetic energy on Ag (45% on Ag2 and 29% on Ag1) and 16% on S. Under 40 cm⁻¹ the fit can be off by tens of cm⁻¹, and can hide a weak instability. A mode can be low because its atoms are heavy, so these shares needn't show which atom is held most loosely.", "At 300 K its phonons are strongly damped. Heat then also shifts their frequencies, which is left out, and can change the value by a third or more.", "A separate calculation of its harmonic spectrum, by frozen waves, found no imaginary mode at its own wavevectors.", "The remaining notes are on the crystal's structure and ground state.", "Without a U, the gap in r²SCAN of a compound with moments on an open d shell can be several times too narrow."]}, "run_times": {"this_property": ["Drawing of randomly displaced supercells: 2 s on 4 vCPUs (AMD EPYC).", "r²SCAN single point, 90 runs (spin-polarised): from 17 s (48 atoms, 2×2×2 k-mesh) to 87 s (80 atoms, 12 k-points) on 16 vCPUs (AMD EPYC), summing to 54 min.", "PBEsol+U single point, 2 runs (16 atoms, spin-polarised): 18 s (36 k-points) and 34 s (128 k-points) on 4 vCPUs (AMD EPYC).", "PBEsol+U relaxation (16 atoms, 36 k-points, spin-polarised, 6 steps): 17 s on 16 vCPUs (AMD EPYC).", "PBEsol+U single point with band energies (16 atoms, 128 k-points, bands at 31 k-points, spin-polarised): 15 s on 16 vCPUs (AMD EPYC).", "PBEsol+U single point with band energies (16 atoms, 128 k-points, bands at 3 k-points, spin-polarised): 36 s on 4 vCPUs (AMD EPYC).", "PBEsol+U DFPT permittivity and Born charges with their ground state (16 atoms, 64 k-points, 216-point k-mesh for the density and further k-points of its own for the field's response, spin-polarised): 95 s on 32 vCPUs (AMD EPYC).", "phono3py and FourPhonon, phonon Boltzmann transport with three-phonon scattering and randomly sampled four-phonon processes, after a fit of force constants to given forces (8 atoms, 1,210 three-phonon q-points): 3.2 min on 16 vCPUs (AMD EPYC).", "Together these used 16 vCPU-hours."]}}